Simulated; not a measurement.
{"formula": "BaLaAgSe2S", "space_group": "Cmcm", "property": "doping limits", "method": {"name": "r²SCAN+rVV10 supercells of the charged native defects, at one k-point, corrected for their size, and set against HSE06's band edges", "program": "VASP 6.6.1, with our DFT code for the band edges and the permittivity, and pydefect 0.10.1 for the correction", "known_error": "Where two crystals' limits differed by 0.75 eV or more, the one with the lower value had reached the higher measured carrier density in 26 of 26 p-type pairs, mostly against three oxides, and 36 of 47 n-type ones, and in wide gaps the limits can be too hopeful by 0.7 eV or more."}, "notes": ["A limit is the Fermi level at which the first of these native defects costs nothing, and says nothing of whether a dopant dissolves or is shallow.", "The remaining notes are on the crystal's structure and ground state.", "r²SCAN+rVV10 puts Cu's and Ag's filled d levels too high, so such a compound's gap is typically 0.6 to 1.1 eV too narrow, and can close."], "structure": {"cell": {"a": 4.343, "b": 14.02, "c": 10.804}, "sites": [["Ag", "4c", 0, 0.4732, 0.25], ["Ba", "4c", 0, 0.7399, 0.25], ["La", "4a", 0, 0, 0], ["Se", "8f", 0, 0.3567, 0.0588], ["S", "4c", 0, 0.0755, 0.25]], "relaxed_in": "r²SCAN+rVV10", "starting_structure": "a calculated one from the Open Quantum Materials Database"}, "values": {"host_band_gap_eV": 2.31, "p_type_limit_above_valence_band_eV": -0.05, "n_type_limit_below_conduction_band_eV": 0.62, "growth_for_these_limits": "the best for each doping"}, "ground_state": {"method": "r²SCAN+rVV10", "program": "our DFT code", "energy_above_hull_meV_per_atom": 0, "magnetic_order": "none"}, "notes_on_the_results": {"notes": ["The limits are from vacancies of Ag, Ba, La, Se and S; interstitial Ag, Ba, La, Se and S; the antisites S on Ag, S on Ba, S on La, Se on Ag, Se on Ba, Se on La, Ag on S, Ag on Se, Ba on S, Ba on Se, Ba on Ag, La on S, La on Se, La on Ag, La on Ba, Ag on Ba, Ag on La and Ba on La. Net charges are in brackets, with any spin. With its electrons paired, each is taken at its usual charges, or, if it has none, at growing charges of both signs, up to one that is too great for it, and beyond 4 only as far as its ions' full charges lead. Unpaired electrons are tried where one of those states has a level for them. A listed state needn't be the defect's stable one anywhere in the gap, and at a high charge may include carriers that the host traps beside it. The supercell has 48 atoms, and its images lie 9.6 Å apart. There, at one mean-value k-point, away from Γ, VASP relaxed 178 defect structures with PBEsol, and then, with r²SCAN+rVV10, each defect's best at each charge that it held. A relaxation stops, often at its first step in the second functional, once it is predicted to gain under 4 meV more in the first or 8 meV in the second, and that gain is counted. One that runs out of steps may have up to 50 meV left. The size correction (after Kumagai and Oba) uses a static permittivity of 12.4 to 15.5 by axis.", "Aligned by the mean electrostatic potential, HSE06's valence-band top lies 0.33 eV below r²SCAN+rVV10's, and its conduction-band bottom 0.12 eV above r²SCAN+rVV10's, whose gap is 1.86 eV with the supercell's settings. The chemical potentials are bounded by the crystal's competing phases, calculated in our DFT code with r²SCAN+rVV10 at 0 K. Any lower form of its own formula is ignored.", "p-type limit: −0.05 eV, counted from the valence-band top into the gap, and so inside the band. Only with the Fermi level there would interstitial Ag (+) and La on Ba (+) cost nothing. By HSE06's edges that is too near the edge to tell whether p-type doping is hindered. This is in the growth that favours p-type doping most, with chemical potentials, counted from the elements at 0 K, of −0.24 eV for Ag, −4.65 eV for Ba, −6.01 eV for La, −0.14 eV for Se and −0.27 eV for S, in equilibrium with solid BaLaAgS₃ from OQMD, solid BaSe from the Materials Project and solid BaSe₃ from the Materials Project. The limit depends on how stable solid BaLaAgS₃ really is, for which only a predicted structure was used.", "In that growth, with the Fermi level at the valence-band top, the formation energies, in the order in which the donors would pin it, are 0.05 eV for interstitial Ag (+), 0.05 eV for La on Ba (+), 1.17 eV for Se on Ag (3+), 1.06 eV for the Se vacancy (2+), 1.81 eV for S on Ag (3+), 1.87 eV for Ag on Se (3+), 1.27 eV for S on Ag (2+, spin 1/2), 1.28 eV for Se on Ag (2+, spin 1/2), 1.51 eV for the S vacancy (2+), 0.84 eV for Se on Ag (+), 3.45 eV for Ba on Se (4+), 0.91 eV for S on Ag (+), 2.02 eV for La on Ag (2+), 5.09 eV for La on Se (5+), 2.05 eV for Se on Ba (2+), 2.08 eV for Ag on Se (2+, spin 1/2), 1.14 eV for Se on La (+), 3.50 eV for interstitial La (3+), 6.28 eV for La on S (5+), 5.08 eV for La on Se (4+, spin 1/2), 3.88 eV for Ag on S (3+), 3.97 eV for Ba on Se (3+, spin 1/2), 5.32 eV for Ba on S (4+), 2.70 eV for S on Ba (2+), 3.18 eV for Ag on S (2+, spin 1/2), 6.43 eV for La on S (4+, spin 1/2), 3.27 eV for interstitial Ba (2+), 5.37 eV for La on Se (3+), 5.86 eV for Ba on S (3+, spin 1/2), 2.02 eV for S on La (+), 2.10 eV for the Se vacancy (+, spin 1/2), 6.41 eV for La on S (3+), 2.17 eV for Ag on Se (+), 2.39 eV for Se on Ba (+, spin 1/2), 4.78 eV for Ba on Se (2+), 2.46 eV for the S vacancy (+, spin 1/2), 4.98 eV for interstitial La (2+, spin 1/2), 2.79 eV for Ag on S (+), 2.79 eV for S on Ba (+, spin 1/2), 3.01 eV for Ba on Ag (+), 6.29 eV for Ba on S (2+), 6.72 eV for La on Se (2+, spin 1/2), 7.70 eV for La on S (2+, spin 1/2), 3.93 eV for La on Ag (+, spin 1/2), 8.19 eV for Ba on S (+, spin 1/2), 8.57 eV for La on Se (+, spin 1) and 9.23 eV for La on S (+, spin 1). Where a defect costs more at a greater charge, by these energies it never takes that charge with the Fermi level in the gap. Interstitial Ag (+) has 3 Se at 2.51 to 2.62 Å and 1 S at 2.64 Å.", "n-type limit: 0.62 eV, counted from the conduction-band bottom into the gap. With the Fermi level there, the Ag vacancy (−) costs nothing. This is in the growth that favours n-type doping most, with chemical potentials, counted from the elements at 0 K, of 0.00 eV for Ag, −3.91 eV for Ba, −4.65 eV for La, −0.88 eV for Se and −1.13 eV for S, in equilibrium with elemental Ag, solid BaLaAgSe₃ (structure by analogy), solid BaSe from the Materials Project, solid La₂S₃ from the Materials Project and solid La₂SeS₂ from our own calculations.", "In that growth, with the Fermi level at the conduction-band bottom, the formation energies, in the order in which the acceptors would pin it, are −0.62 eV for the Ag vacancy (−), −0.20 eV for Ba on La (−), −0.26 eV for the Ba vacancy (2−), −0.18 eV for the La vacancy (3−), −0.10 eV for Ag on La (2−), 0.98 eV for Se on Ba (4−), 1.03 eV for S on Ba (4−), 0.92 eV for Se on La (3−), 1.09 eV for S on La (3−), 1.12 eV for Se on Ba (3−, spin 1/2), 1.36 eV for S on Ba (3−, spin 1/2), 0.97 eV for the La vacancy (2−, spin 1/2), 1.07 eV for Se on Ba (2−), 2.87 eV for S on La (5−), 0.62 eV for Ag on Ba (−), 3.40 eV for Se on La (5−), 1.52 eV for S on Ba (2−), 1.84 eV for Se on La (2−, spin 1/2), 2.12 eV for S on La (2−, spin 1/2), 2.32 eV for interstitial S (2−), 1.23 eV for Ag on La (−, spin 1/2), 2.75 eV for interstitial Se (2−), 4.69 eV for Ag on S (3−), 1.89 eV for the Ba vacancy (−, spin 1/2), 3.90 eV for Ag on S (2−, spin 1/2), 2.67 eV for interstitial S (−, spin 1/2), 2.83 eV for Se on La (−), 2.85 eV for interstitial Se (−, spin 1/2), 2.92 eV for S on Ba (−, spin 1/2), 3.07 eV for Se on Ba (−, spin 1/2), 3.47 eV for S on La (−), 3.55 eV for Ag on Se (−), 3.66 eV for Ag on S (−, spin 1), 9.10 eV for Ba on S (2−), 8.75 eV for Ba on S (−, spin 1/2), 8.85 eV for La on S (−) and 9.18 eV for La on Se (−). Where a defect costs more at a greater charge, by these energies it never takes that charge with the Fermi level in the gap. Around the Ag vacancy (−), its 2 nearest S (at first 2.60 Å away) move about 0.05 Å outwards, and its 2 nearest Se (at first 2.63 Å away) move about 0.05 Å inwards.", "S on Ba (4+), S on Ba (3+), S on La (3+), S on La (2+), Se on Ba (4+), Se on Ba (3+), Se on La (3+) and Se on La (2+) are left out, since each doesn't hold that charge here, and takes electrons from the valence band or from distant atoms. The S vacancy (2−), the S vacancy (−), the Se vacancy (2−), the Se vacancy (−), S on La (4−), Se on La (4−), Ag on Se (3−), Ag on Se (2−), Ba on S (4−), Ba on S (3−), Ba on Se (2−), Ba on Se (−), La on S (3−), La on S (2−), La on Se (3−) and La on Se (2−) are left out, since each doesn't hold that charge here, and gives electrons to the conduction band or to distant atoms. Whether a defect holds a charge was tested only in PBEsol or r²SCAN, so a state that is left out might be held with the Fermi level between r²SCAN's band edge and HSE06's. The p-type limit lies beyond r²SCAN's own band edge, so such a state could pin the Fermi level sooner. A hole or an electron in a wide orbital that is made of a band's own states is taken to move with that band's edge from r²SCAN to HSE06. The formation energies above include that change, which is 0.33 eV for Se on Ag (2+, spin 1/2), 0.67 eV for Ag on S (3+), 0.33 eV for Ag on S (2+, spin 1/2), 0.33 eV for the Ba vacancy (−, spin 1/2), 0.33 eV for Se on Ba (−, spin 1/2), 0.23 eV for Ag on S (3−), 0.23 eV for Ba on S (2−), 0.12 eV for Ba on S (−, spin 1/2) and 0.23 eV for La on Se (−)."]}, "run_times": {"this_property": ["Our DFT code, r²SCAN single point, 2 runs (12 atoms): 12 s (48 k-points) and 18 s (144 k-points) on 4 vCPUs (AMD EPYC).", "Our DFT code, r²SCAN single point with band energies (12 atoms, 48 k-points, bands at 52 k-points): 10 s on 16 vCPUs (AMD EPYC).", "Our DFT code, r²SCAN single point with band energies, 2 runs (12 atoms, 48 k-points): 13 s (bands at 16 k-points) and 14 s (bands at 8 k-points) on 4 vCPUs (AMD EPYC).", "Our DFT code, HSE06 single point with band energies (12 atoms, 48 k-points, bands at 2 k-points): 4.6 min on 16 vCPUs (Intel Xeon).", "Our DFT code, r²SCAN single point with band energies (12 atoms, 81 k-points, bands at 4 k-points): 21 s on 4 vCPUs (Intel Xeon).", "Our DFT code, r²SCAN DFPT Γ-point phonons, permittivity and Born charges with their ground state (12 atoms, 48 k-points, further k-points of its own for the field's response): 55 s on 16 vCPUs (AMD EPYC).", "pydefect, finite-size charge corrections, 265 runs: 2 to 5 s each on 4 vCPUs, summing to 10 min.", "Its runs, timed or not, include those on the perfect crystal, and any on an element, but not those behind its hull of competing phases."]}}